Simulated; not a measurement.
{"fragment": "CH3NHCCH2", "formula": "C3H6N", "face": "Ni(111)", "about": "Part of a network of reactions for the thermal atomic layer deposition of Ni on itself. The slab was cut from the crystal at rev-vdW-DF2's lattice (a = 3.497 Å), and is 6.1 Å thick, with its lowest 50% of atoms held. It's a magnet in rev-vdW-DF2, with up to 0.7 μB on an atom, and the learned potentials that proposed its structures take no spin. In rev-vdW-DF2's tests of this slab with Cl, CO and an adatom, a finer k-mesh than the energies' moved an energy of adsorption by up to 0.01 eV (0.8%), a wider cell (where the site was the same) by 0.007 eV (0.4%), and more held layers by 0.01 eV (0.6%), where the percentages are of those energies' mean size. r²SCAN+rVV10 makes the clean slab a stronger magnet than rev-vdW-DF2 does (0.81 μB an atom against 0.65), and can stand apart on it: counted from CH₄ and H₂, it puts a C atom 0.48 eV higher, against at most 0.13 on the pure metals without spin.", "method": "Plane-wave PAW DFT. rev-vdW-DF2 made the structures and vibrations, from starts that learned potentials proposed, and r²SCAN+rVV10, optB88-vdW and RPBE are single points on those structures. optB88-vdW is close kin to rev-vdW-DF2, so their agreement shows little, and RPBE has no dispersion, so it binds large fragments too weakly. A star marks what is adsorbed. Each fragment is alone in its cell on a clean face, where a film that grows is crowded and rough. Energies are electronic, with no zero-point energy unless they say so. The slab is Ni64, with its lowest 32 atoms held, in a cell of 0.85 nm² by 25 Å, with a dipole correction. Its k-mesh is 2×2 shifted for structures and 3×3 shifted for energies, which are extrapolated from a Gaussian smearing of 0.2 eV. Each energy had a search for lower electronic states. rev-vdW-DF2's also tested for a magnet, and the other methods have spin only where it found one. Free molecules and solids were relaxed in rev-vdW-DF2 too, in cells and meshes of their own, and each method has one cutoff for them and the slab. Atoms count as bonded within 1.22 times the sum of their covalent radii plus 0.1 Å, and hollows of different stacking aren't told apart. Wavenumbers are with the slab held still, so by the reduced mass the stretch of a bond to one of its atoms is too low, by up to about half where that atom is much the lighter.", "search": "The learned potential PET-MAD relaxed 112 starts, which were made by docking it at random sites. It then tried 64 changes to the lowest. Another learned potential relaxed 144 more starts. DFT relaxed 5 of the proposed structures.", "known_errors": ["Against 9 binding energies of H, O and small molecules on Ru, Rh and Ir, derived from measurements, the mean absolute error was 0.33 eV (29% of the mean size) in rev-vdW-DF2, 0.49 (43%) in r²SCAN+rVV10, 0.33 (29%) in optB88-vdW and 0.29 (25%) in RPBE. In rev-vdW-DF2, all of them were too strong. RPBE's error is mostly that of NH₃ and two alkanes, which it binds too weakly or not at all. In rev-vdW-DF2, 7 differences between them of over 0.2 eV (0.61 on average) were 25% off, and 100% had the right sign. So rev-vdW-DF2 missed our pass mark (0.2 eV and 25%, with differences under 50% off and 85% right in sign). Trends between faces are barely tested. No measured case had a halogen, a precursor or a large ligand, or was on Mo or a compound.", "A random 75 early fragments were searched again, about three times as hard and from another seed. In rev-vdW-DF2 that found a state over 0.1 eV lower (3% of a mean formation energy) in 6 of them, by at most 0.8 eV. The larger ones among them had had about 50 to 65 starts on PET-MAD, where later ones have 112."], "first_starts_that_became_something_else_on_PET-MAD": {"CH3NHCCH* + H*": 1}, "formation_energy_eV": {"reaction": "3 CH4(g) + NH3(g) → CH3NHCCH2* + 4.5 H2(g)", "rev-vdW-DF2": 2.6, "r²SCAN+rVV10": 2.86, "optB88-vdW": 2.61, "RPBE": 4.25, "range": "1.65 eV, 54% of their mean size (0.26 eV without RPBE)", "signs": "agree"}, "in_rev-vdW-DF2": {"bonded": "C to 1 Ni; C to 2 Ni; N to 1 Ni", "bonds_to_the_slab_Å": {"C1–Ni(s)": [2.06], "C4–Ni(s)": [1.89, 2.08], "N5–Ni(s)": [2.0]}, "own_bonds_Å": {"C1–C4": 1.42, "C4–N5": 1.44, "N5–C7": 1.47}, "bader_charge_e": -0.26, "bader_charges_e": {"C1": -0.15, "C4": 0.05, "N5": -1.0, "C7": 0.3}, "work_function_eV": {"clean": 5.33, "with_it": 4.16}, "d_band_centre_of_the_bonded_atoms_when_clean_eV": -1.46, "moment_of_the_cell_μB": {"clean": 41.45, "with_it": 40.58}, "largest_move_of_a_slab_atom_Å": 0.13, "wavenumbers_cm-1": "86 126 178 210 255 295 307 343 443 596 663 717 844 870 993 1069 1104 1110 1271 1373 1391 1424 1434 1446 2927 2953 3001 3035 3039 3350", "poses_and_their_eV_above_it_on_the_structures_mesh": [["C to 1 Ni; C to 2 Ni; N to 1 Ni", 0.0], ["C to 1 Ni; C to 2 Ni; N to 1 Ni", 0.02], ["C to 2 Ni (×2); H to 1 Ni", 0.1], ["C to 1 Ni; C to 2 Ni", 0.19]], "structure_Å": "C1 0.00 0.00 2.08; H2 -0.75 -0.31 2.82; H3 0.25 1.07 2.12; C4 0.98 -0.90 1.58; N5 0.99 -2.27 2.03; H6 1.95 -2.56 2.24; C7 0.04 -2.76 3.04; H8 0.18 -2.23 4.00; H9 -0.99 -2.61 2.68; H10 0.20 -3.83 3.17; Ni(s) -0.44 -0.49 0.13; Ni(s) 2.10 -0.50 0.11; Ni(s) 0.82 -2.72 0.08"}, "run_times": ["a search for a fragment's poses with the learned potential PET-MAD (74 atoms): 627 s on 16 vCPUs (Intel Xeon).", "relaxations with a learned potential, and not DFT (74 atoms): 19 s on one shared H100.", "rev-vdW-DF2 relaxation of a slab, 6 runs (64 to 74 atoms): 78 to 621 s each on 16 vCPUs (AMD EPYC, Intel Xeon).", "rev-vdW-DF2 single point on a slab, with a search for lower electronic states, 3 runs (64 to 74 atoms): 123 to 237 s each on 16 vCPUs (AMD EPYC).", "r²SCAN+rVV10 single point on a slab, with a search for lower electronic states, 2 runs (64 to 74 atoms): 808 to 859 s each on 16 vCPUs (AMD EPYC, Intel Xeon).", "optB88-vdW single point on a slab, with a search for lower electronic states, 2 runs (64 to 74 atoms): 170 to 463 s each on 16 vCPUs (AMD EPYC, Intel Xeon).", "RPBE single point on a slab, with a search for lower electronic states, 2 runs (64 to 74 atoms): 187 to 370 s each on 16 vCPUs (Intel Xeon).", "rev-vdW-DF2 force constants of an adsorbate by finite differences in the DFT code, 2 runs (74 atoms): 600 to 1,406 s each on 16 vCPUs (AMD EPYC, Intel Xeon)."]}